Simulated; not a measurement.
{"formula": "ZnRuO4", "space_group": "P2/c", "property": "electronic permittivity and Born charges", "method": {"name": "HSE06 perturbation theory, with the ions held, on the structure from r²SCAN, in its magnetic order and averaged over that order's domains", "program": "dft", "known_error": "In our tests of HSE06 on 15 magnetic insulators, beside four in which it gave no value or didn't finish, the electronic permittivity was typically 6% from the measured one, and no crystal's mean error was much over 10%, except in two compounds of Eu, whose values were 20 and 51% too high, but no tested crystal had a moment on a 4d or 5d metal."}, "notes": ["The indices and the reflectance, at normal incidence, hold well below the gap and above the vibrations, and the polarisability is by Clausius and Mossotti's relation. A single permittivity is a mean over directions, and the single index and the reflectance follow from the mean electronic permittivity. The principal indices are listed lowest first, and the birefringence is their spread.", "Tensors have x along a and y in the plane of a and b, and a Born tensor is that of the atom at its site's listed position, with a row for each direction of the field. An element's sites are numbered in the structure's order.", "The structure's stability wasn't tested in HSE06.", "The remaining notes are on the crystal's structure and ground state.", "r²SCAN can choose the wrong magnetic order, or give one to a crystal that really has none."], "caution": "Some of these results are doubtful; see the notes after them.", "values": {"electronic_permittivity": 8.89, "refractive_index": 2.98, "principal_refractive_indices": [2.778, 2.834, 3.306], "birefringence": 0.529, "reflectance_below_the_gap": 0.248, "electronic_polarisability_Å3_per_formula_unit": 11.0, "electronic_permittivity_tensor": [[7.92, 0, 0.78], [0, 8.03, 0], [0.78, 0, 10.7]], "born_charges_e": [{"site": "Zn", "mean": 3.18, "tensor": [[3.9, 0, 0.15], [0, 3.09, 0], [0.09, 0, 2.56]]}, {"site": "Ru", "mean": 6.26, "tensor": [[4.72, 0, 0.73], [0, 5.57, 0], [0.71, 0, 8.49]]}, {"site": "O1", "mean": -2.14, "tensor": [[-2.45, -1.22, -0.94], [-1.56, -2.36, -0.85], [-0.81, -0.08, -1.6]]}, {"site": "O2", "mean": -2.58, "tensor": [[-1.85, -0.54, 0.5], [-0.39, -1.97, -0.9], [0.41, -1.33, -3.93]]}]}, "structure": {"cell": {"a": 4.575, "b": 5.546, "c": 5.027, "beta": 92.31}, "sites": [["Zn", "2e", 0, 0.1709, 0.25], ["Ru", "2f", 0.5, 0.6625, 0.25], ["O", "4g", 0.2374, 0.1314, 0.6033], ["O", "4g", 0.2838, 0.3869, 0.0706]], "relaxed_in": "r²SCAN", "starting_structure": "a calculated one from the Open Quantum Materials Database"}, "ground_state": {"method": "r²SCAN", "program": "dft", "energy_above_hull_meV_per_atom": 45, "magnetic_order": "antiferromagnetic"}, "notes_on_the_results": {"notes": ["Those differ slightly, which adds to the error of any difference between the runs, and can by itself fail a check.", "The field's first k-mesh was too coarse, so HSE06's response is from a finer one.", "Where the gap without exact exchange is narrow or closed, as it is here, HSE06's electronic permittivity can be far off.", "The remaining notes are on the crystal's structure and ground state.", "In its magnetic order, a distortion strains the crystal by up to 0.2% and shifts atoms by up to 0.01 Å, which is averaged out in the structure that is given.", "Without a U, the gap in r²SCAN of a compound with moments on an open d shell can be several times too narrow.", "The ground state leaves out spin–orbit coupling, which is strong on Ru, and can change or remove the moments, and with them the order and any gap."]}, "run_times": {"this_property": ["HSE06 single point (24 atoms, 32 k-points, spin-polarised): 54 s on 16 vCPUs (AMD EPYC).", "HSE06 DFPT permittivity and Born charges with their ground state (24 atoms, 32 k-points, spin-polarised): 74 min on 32 vCPUs (AMD EPYC).", "PBEsol+U single point, 12 runs (24 atoms, spin-polarised): from 14 s (24 k-points, light settings) to 29 s (40 k-points) on 4 vCPUs (AMD EPYC), summing to 4.2 min.", "PBEsol+U single point (24 atoms, 160 k-points, spin-polarised): 23 s on 16 vCPUs (AMD EPYC).", "PBEsol+U search for the lowest filling of the orbitals, 2 runs (24 atoms, 12 k-points, spin-polarised, light settings): 9 to 20 s each on 4 vCPUs (AMD EPYC).", "PBEsol+U single point with band energies, 3 runs (24 atoms, 160 k-points, spin-polarised): from 25 s (bands at 30 k-points) to 50 s (bands at 249 k-points) on 16 vCPUs (AMD EPYC), summing to 1.8 min.", "HSE06 DFPT permittivity and Born charges with their ground state (24 atoms, 128 k-points, further k-points of its own for the field's response, spin-polarised): 60 min on 32 vCPUs (AMD EPYC).", "Together these used 72 vCPU-hours."]}}